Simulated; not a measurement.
{"material": "amorphous SiO₂/largely crystalline HfO₂ with an oxide layer of 50% Gd and 50% Ho", "family": "dipole layers between amorphous silica and largely crystalline hafnia", "design": {"dopant": "Ho", "codopant": "Gd", "share": 50}, "added_cations_1e14_per_cm2": {"Gd": 3.63, "Ho": 3.63}, "method": "Learned potentials made this structure. NEP89 quenched the two films, and PET-MAD relaxed them, and then, with every mass set to 25 u, melted the middle of the stack at 5000 K, held it at 3200 K for 4.5 ps, cooled it to 1400 K in 9 ps and then to 100 K, and relaxed it. r²SCAN in VASP at 420 eV (PAW, Γ point, dipole correction) then relaxed it for up to 12 steps, towards 0.12 eV/Å. Atoms tagged 0 stayed where the potentials put them, and those tagged 2 moved as one body. A threshold shift is the vacuum step of a blank, which is the same stack with a layer of HfO₂, less this stack's. The learned potential is poor for open 4f shells, so it melted Y in place of Gd, and only the DFT relaxation tells the two apart. There Gd is trivalent, with its 4f electrons held in the core, so their levels are left out of the gap. The learned potential is poor for open 4f shells, so it melted Y in place of Ho, and only the DFT relaxation tells the two apart. There Ho is trivalent, with its 4f electrons held in the core, so their levels are left out of the gap. Our DFT code has no PAW file of Eu, Gd or Yb with 4f in the core, so VASP calculated these cells. The undoped ones are our DFT code's.", "check_against_measurements": "This method missed its check: for six elements, differences between mean shifts were 0.32 V off, where 0.25 was allowed and predicting no change gives 0.44. That supports a large change's direction, and not its size. The other quantities are unchecked. Measured with Gd alone, in other stacks: about −0.35 V from a cap of unknown dose, though +0.11 V without the gate's silicon overlayer (Caraveo-Frescas et al., Applied Physics Letters, 2012). No measured shift was compared for Ho.", "limits": "There is no silicon channel, gate metal or fixed charge, and the layer was put at the interface by hand. The potentials have no explicit long-range electrostatics. PET-MAD's energies favour large dipoles more than r²SCAN's do, so it probably exaggerates differences between layers. The slab's free faces can set its gap. The melt's height is fixed by an assumed volume for each oxide, which the added thickness mostly repeats.", "note": "This is one small glass. Its step scatters from glass to glass by 0.6 to 1.2 V, depending on the layer, so only the mean of many is a prediction. A state's shares are of its weight inside VASP's PAW spheres, and another division would give other shares.", "caution": "Some of these results are doubtful; see the notes after them.", "zero_of_the_shifts": "The blank only adds HfO₂ to HfO₂, which should shift nothing, yet its vacuum step lies 0.26 ± 0.05 V from that of the stack with no layer, for an unknown cause. So the zero of these shifts is unsure by about that much, and those from the blank were mostly more negative than the measured ones.", "threshold_shift_of_all_cells_V": {"mean": -0.358, "standard_error": 0.07, "cells": 127, "mean_from_the_stack_with_no_layer": -0.099}, "r2SCAN": {"vacuum_step_hafnia_less_silica_eV": -1.163, "slab_gap_eV": 4.049, "highest_filled_state_shares": {"Si": 0.0, "O": 0.96, "Hf": 0.01, "Gd": 0.01, "Ho": 0.02}, "lowest_empty_state_shares": {"Si": 0.0, "O": 0.14, "Hf": 0.86, "Gd": 0.0, "Ho": 0.0}, "threshold_shift_V": -0.689, "largest_force_left_eV_per_angstrom": 0.196, "dopants": {"Gd": {"effective_coordination_number": 4.88, "oxygen_bond_angstrom": 2.283, "share_of_its_oxygens_on_Si": 0.28, "share_of_its_oxygens_on_Hf": 0.56}, "Ho": {"effective_coordination_number": 4.63, "oxygen_bond_angstrom": 2.23, "share_of_its_oxygens_on_Si": 0.41, "share_of_its_oxygens_on_Hf": 0.47}}, "Si_O_Si_bridges": 44, "oxygens_on_one_Si": 8, "O_O_bonds": 0}, "structure_from_the_learned_potentials": {"cell_angstrom": [10.5, 10.5, 29.0], "elements": "Si Si Si O O O O O Si O O O O O O O O O Si O Si O O O Si O O O O O Si O Si O O Si Si O Si Si Si O O O Si O O O Si O O Si O Si Si O O O O O O O O Si O O O Si Si O Si Si Hf O O Hf Hf O Hf O O O O O O Hf O Hf O Hf Hf O O Hf Hf O O O O Hf O O Hf O O O O Hf Hf Hf O Hf O O O O O Hf O O O O O Hf O Hf Hf O Hf O O O Hf O Hf O O O O O Hf O O O Gd O O O Ho O Ho O Ho O O O O Ho O Gd O O Gd Gd", "tags": "10100011001001011011010010101011010110001111011001101101000110010101100012212221222112122222121212221112112111221111212111212122111122222121112111111111111111111111", "positions_angstrom": [[3.093, 8.356, 12.556], [5.356, 6.507, 5.785], [5.568, 1.497, 9.12], [4.18, 5.397, 5.624], [1.628, 4.806, 5.552], [1.114, 8.47, 7.719], [4.956, 2.543, 10.155], [3.382, 4.619, 10.229], [8.049, 5.33, 5.996], [6.78, 2.412, 8.449], [0.213, 2.549, 13.308], [6.089, 2.103, 5.932], [2.906, 4.525, 7.848], [2.404, 1.965, 9.682], [0.042, 10.028, 5.92], [7.876, 6.438, 12.981], [2.749, 6.728, 12.397], [6.75, 5.894, 5.191], [2.804, 5.6, 9.046], [4.09, 8.981, 11.405], [1.043, 8.726, 6.126], [5.624, 8.004, 9.619], [2.514, 9.02, 5.567], [9.442, 9.755, 8.253], [0.813, 2.082, 9.3], [4.476, 9.098, 7.471], [3.738, 8.694, 13.96], [7.927, 3.803, 6.505], [9.972, 0.154, 12.421], [8.487, 1.21, 6.702], [0.432, 4.91, 10.18], [10.349, 1.791, 10.582], [0.017, 8.71, 8.876], [0.752, 4.836, 11.783], [3.513, 2.834, 5.911], [9.845, 1.762, 12.175], [8.002, 8.046, 12.723], [0.571, 7.324, 5.466], [4.574, 1.642, 6.284], [4.758, 7.742, 8.305], [3.451, 2.983, 10.454], [8.403, 2.501, 12.41], [5.827, 0.096, 9.966], [2.628, 4.43, 13.808], [0.358, 5.767, 5.905], [0.738, 3.685, 9.209], [0.611, 9.323, 10.25], [5.62, 6.753, 7.367], [9.351, 6.058, 8.431], [1.395, 6.105, 9.683], [9.341, 5.144, 9.818], [4.083, 9.208, 5.89], [1.531, 8.968, 12.628], [1.755, 5.563, 12.998], [9.804, 0.37, 7.124], [9.572, 7.465, 9.157], [4.896, 7.964, 5.165], [0.142, 5.61, 7.526], [4.504, 1.344, 7.889], [6.804, 8.783, 11.817], [3.264, 2.733, 12.005], [0.369, 1.413, 7.828], [4.37, 0.25, 5.466], [3.452, 2.95, 13.573], [9.456, 5.36, 5.17], [9.477, 8.215, 12.004], [3.315, 7.041, 8.471], [0.144, 9.315, 11.814], [5.608, 9.155, 10.766], [8.207, 6.273, 7.317], [3.06, 4.377, 6.224], [7.349, 2.369, 6.913], [6.192, 7.579, 18.305], [9.699, 5.181, 23.778], [6.203, 7.988, 23.834], [7.935, 10.098, 19.696], [0.953, 9.139, 23.403], [9.701, 10.431, 23.78], [7.95, 3.889, 23.407], [1.048, 6.276, 18.152], [0.951, 7.669, 22.012], [0.95, 5.145, 21.82], [2.7, 5.182, 23.774], [2.679, 3.82, 20.004], [7.998, 8.793, 17.989], [2.701, 1.306, 22.304], [1.003, 0.973, 18.063], [7.953, 9.138, 23.407], [6.198, 2.739, 23.835], [6.2, 1.302, 22.309], [0.951, 3.889, 23.402], [7.949, 2.418, 22.021], [6.13, 3.821, 19.948], [2.702, 6.555, 22.304], [7.792, 5.037, 19.698], [4.46, 10.395, 21.822], [6.213, 8.995, 19.849], [2.702, 7.992, 23.83], [4.456, 5.146, 21.822], [4.452, 3.889, 23.404], [2.749, 6.35, 20.146], [6.132, 7.559, 16.216], [0.953, 10.129, 19.634], [7.952, 7.668, 22.018], [9.688, 8.931, 19.895], [7.866, 6.22, 18.046], [7.95, 5.142, 21.824], [2.714, 7.635, 18.251], [9.755, 7.519, 18.34], [2.578, 2.368, 18.534], [4.454, 7.67, 22.016], [9.699, 1.303, 22.307], [2.737, 9.051, 19.764], [8.208, 3.406, 18.669], [6.15, 3.178, 16.633], [6.169, 6.343, 20.097], [7.95, 10.393, 21.824], [6.174, 2.363, 18.495], [6.2, 5.179, 23.781], [9.683, 1.01, 20.061], [8.135, 4.416, 14.826], [0.52, 3.435, 18.731], [0.95, 10.394, 21.82], [9.613, 2.053, 18.193], [9.704, 7.991, 23.83], [4.475, 10.194, 19.661], [4.455, 9.139, 23.405], [0.949, 2.418, 22.013], [1.072, 5.055, 19.727], [4.345, 3.54, 18.288], [6.21, 1.03, 20.187], [9.671, 6.044, 20.055], [6.202, 6.553, 22.308], [4.452, 2.42, 22.015], [9.7, 6.554, 22.306], [6.202, 10.429, 23.783], [2.702, 10.432, 23.773], [9.355, 1.774, 16.214], [2.699, 2.741, 23.828], [4.418, 1.094, 18.223], [4.402, 4.972, 19.73], [2.645, 1.023, 20.178], [9.702, 2.741, 23.832], [0.888, 8.762, 18.058], [4.835, 9.245, 15.707], [2.41, 3.019, 16.622], [6.555, 0.317, 15.381], [9.641, 7.536, 16.29], [1.0, 8.11, 15.194], [4.425, 6.186, 18.062], [9.184, 4.559, 13.047], [2.819, 7.874, 16.294], [7.895, 6.554, 15.4], [0.587, 6.144, 13.942], [2.899, 1.661, 14.316], [0.203, 10.07, 15.268], [4.566, 8.876, 17.979], [4.193, 4.198, 16.249], [7.796, 0.886, 18.132], [8.537, 10.015, 15.989], [8.042, 8.611, 14.242], [4.916, 3.332, 14.209], [6.961, 2.462, 14.813], [0.958, 1.606, 15.243]]}, "structure_after_r2SCAN": {"cell_angstrom": [10.5, 10.5, 29.0], "elements": "Si Si Si O O O O O Si O O O O O O O O O Si O Si O O O Si O O O O O Si O Si O O Si Si O Si Si Si O O O Si O O O Si O O Si O Si Si O O O O O O O O Si O O O Si Si O Si Si Hf O O Hf Hf O Hf O O O O O O Hf O Hf O Hf Hf O O Hf Hf O O O O Hf O O Hf O O O O Hf Hf Hf O Hf O O O O O Hf O O O O O Hf O Hf Hf O Hf O O O Hf O Hf O O O O O Hf O O O Gd O O O Ho O Ho O Ho O O O O Ho O Gd O O Gd Gd", "tags": "10100011001001011011010010101011010110001111011001101101000110010101100012212221222112122222121212221112112111221111212111212122111122222121112111111111111111111111", "positions_angstrom": [[2.922, 8.337, 12.53], [5.356, 6.507, 5.785], [5.538, 1.531, 9.135], [4.18, 5.397, 5.624], [1.628, 4.806, 5.552], [1.114, 8.47, 7.719], [4.934, 2.582, 10.179], [3.356, 4.624, 10.239], [8.049, 5.33, 5.996], [6.78, 2.412, 8.449], [0.014, 2.632, 13.269], [6.089, 2.103, 5.932], [2.906, 4.525, 7.848], [2.41, 1.967, 9.626], [0.042, 10.028, 5.92], [7.668, 6.494, 12.84], [2.535, 6.714, 12.436], [6.75, 5.894, 5.191], [2.79, 5.603, 9.049], [3.886, 8.937, 11.314], [1.043, 8.726, 6.126], [5.579, 8.017, 9.632], [2.514, 9.02, 5.567], [9.442, 9.755, 8.253], [0.82, 2.101, 9.266], [4.476, 9.098, 7.471], [3.69, 8.691, 13.851], [7.927, 3.803, 6.505], [9.854, 0.249, 12.33], [8.487, 1.21, 6.702], [0.399, 4.899, 10.156], [10.335, 1.84, 10.525], [0.017, 8.71, 8.876], [0.624, 4.812, 11.756], [3.513, 2.834, 5.911], [9.722, 1.863, 12.067], [7.811, 8.1, 12.637], [0.571, 7.324, 5.466], [4.574, 1.642, 6.284], [4.758, 7.742, 8.305], [3.41, 2.99, 10.454], [8.299, 2.643, 12.191], [5.694, 0.123, 9.98], [2.345, 4.39, 13.811], [0.358, 5.767, 5.905], [0.752, 3.703, 9.167], [0.572, 9.33, 10.261], [5.62, 6.753, 7.367], [9.351, 6.058, 8.431], [1.376, 6.104, 9.688], [9.311, 5.121, 9.782], [4.083, 9.208, 5.89], [1.356, 8.97, 12.667], [1.518, 5.55, 12.996], [9.804, 0.37, 7.124], [9.578, 7.461, 9.161], [4.896, 7.964, 5.165], [0.142, 5.61, 7.526], [4.504, 1.344, 7.889], [6.633, 8.876, 11.793], [3.087, 2.701, 11.981], [0.369, 1.413, 7.828], [4.37, 0.25, 5.466], [3.154, 2.895, 13.563], [9.456, 5.36, 5.17], [9.318, 8.305, 11.995], [3.315, 7.041, 8.471], [0.014, 9.379, 11.796], [5.431, 9.183, 10.752], [8.207, 6.273, 7.317], [3.06, 4.377, 6.224], [7.349, 2.369, 6.913], [5.665, 7.696, 18.128], [9.124, 5.298, 23.564], [5.627, 8.105, 23.62], [7.396, 10.203, 19.531], [0.378, 9.256, 23.188], [9.126, 10.548, 23.565], [7.375, 4.005, 23.193], [0.498, 6.374, 17.966], [0.376, 7.786, 21.798], [0.374, 5.261, 21.606], [2.125, 5.298, 23.56], [2.119, 3.954, 19.81], [7.49, 8.866, 17.899], [2.126, 1.422, 22.09], [0.45, 1.073, 17.862], [7.378, 9.255, 23.193], [5.623, 2.855, 23.62], [5.625, 1.419, 22.095], [0.375, 4.006, 23.188], [7.373, 2.534, 21.806], [5.578, 3.952, 19.764], [2.127, 6.672, 22.09], [7.221, 5.149, 19.508], [3.884, 10.511, 21.607], [5.668, 9.125, 19.654], [2.127, 8.108, 23.615], [3.881, 5.262, 21.608], [3.876, 4.005, 23.19], [2.195, 6.465, 19.932], [5.713, 7.812, 16.093], [0.394, 10.235, 19.454], [7.376, 7.785, 21.804], [9.146, 9.048, 19.764], [7.295, 6.301, 17.855], [7.375, 5.258, 21.61], [2.149, 7.751, 18.058], [9.211, 7.61, 18.226], [2.003, 2.493, 18.376], [3.878, 7.786, 21.802], [9.124, 1.42, 22.093], [2.167, 9.173, 19.571], [7.704, 3.488, 18.591], [5.726, 3.378, 16.579], [5.585, 6.458, 19.895], [7.375, 10.509, 21.61], [5.637, 2.455, 18.37], [5.625, 5.296, 23.567], [9.14, 1.126, 19.872], [7.802, 4.553, 14.705], [0.001, 3.525, 18.545], [0.374, 10.511, 21.606], [9.07, 2.165, 18.028], [9.129, 8.107, 23.616], [3.918, 10.282, 19.467], [3.879, 9.256, 23.191], [0.374, 2.535, 21.799], [0.518, 5.165, 19.528], [3.809, 3.555, 18.173], [5.638, 1.143, 20.007], [9.11, 6.151, 19.859], [5.627, 6.669, 22.094], [3.876, 2.536, 21.801], [9.125, 6.67, 22.092], [5.626, 10.546, 23.569], [2.127, 10.548, 23.559], [8.817, 1.888, 16.044], [2.124, 2.858, 23.614], [3.929, 1.113, 17.975], [3.847, 5.077, 19.526], [2.101, 1.142, 19.969], [9.126, 2.857, 23.617], [0.311, 8.853, 17.928], [4.369, 9.573, 15.63], [1.941, 3.125, 16.473], [6.144, 0.426, 15.228], [9.123, 7.574, 16.19], [0.416, 8.132, 15.054], [3.86, 6.208, 17.801], [8.949, 4.653, 12.987], [2.214, 8.071, 16.121], [7.403, 6.646, 15.279], [0.286, 6.113, 13.874], [2.598, 1.586, 14.292], [-0.283, 10.109, 15.136], [3.988, 8.897, 17.868], [3.744, 4.295, 16.154], [7.265, 0.988, 17.974], [8.059, 10.054, 15.903], [7.776, 8.632, 14.158], [4.581, 3.335, 14.213], [6.675, 2.586, 14.821], [0.561, 1.626, 15.198]]}, "notes_on_the_results": {"known_limit": "Where our DFT code holds a lanthanide's 4f shell in the core, it uses pslibrary's PAW files with an added f projector. That projector was set by agreement with VASP, so a repeat in VASP isn't wholly independent. "}, "run_times": ["melt and quench of 2 cells with the learned potential PET-MAD, 64 runs (164 atoms): 2,110 to 5,670 s each on 4 vCPUs (AMD EPYC, Intel Xeon).", "r²SCAN relaxation in VASP, 128 runs (164 atoms): 1,532 to 10,243 s each on 16 vCPUs (AMD EPYC, Intel Xeon).", "HSE06 single point in VASP, 4 runs (164 atoms): 1,679 to 2,540 s each on 16 vCPUs (AMD EPYC, Intel Xeon)."]}